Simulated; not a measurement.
{"formula": "PdZrF6", "space_group": "R-3", "property": "Bader charges", "method": {"name": "r²SCAN, with Bader's analysis of the density", "program": "our DFT code", "known_error": "In our tests on over 100 crystals, our DFT code's and VASP's mean charges of an element differed by 0.01 e in the median, and by about 0.3 e at most, in perchlorates, where our DFT code's match a calculation with all the electrons."}, "notes": ["A Bader charge is not an oxidation state: in a salt it's usually smaller, and in an alloy it also counts how the atoms share the space.", "Our own script averages the atoms' charges, and gives any maximum of the density on a bond between two like atoms of a non-metal or metalloid to those atoms.", "The remaining notes are on the crystal's structure and ground state.", "r²SCAN can choose the wrong magnetic order, or give one to a crystal that really has none."], "caution": "The crystal's structure or ground state is in some doubt; see the notes after the results.", "values": {"mean_charges_e": {"Pd": 1.42, "Zr": 2.89, "F": -0.72}, "mean_basin_volumes_Å3": {"Pd": 14.9, "Zr": 9.9, "F": 16.0}}, "structure": {"cell": {"a": 5.379, "c": 14.744}, "sites": [["Pd", "3a", 0, 0, 0], ["Zr", "3b", 0, 0, 0.5], ["F", "18f", 0.0121, 0.3808, 0.2461]], "relaxed_in": "r²SCAN", "starting_structure": "a calculated one from the Materials Project"}, "ground_state": {"method": "r²SCAN", "program": "our DFT code", "energy_above_hull_meV_per_atom": 40, "magnetic_order": "antiferromagnetic"}, "notes_on_the_results": {"notes": ["The remaining notes are on the crystal's structure and ground state.", "Without a U, the gap in r²SCAN of a compound with moments on an open d shell can be several times too narrow."]}, "run_times": {"this_property": ["Our DFT code, r²SCAN single point with Bader charges (16 atoms, 200 k-points, spin-polarised): 31 s on 16 vCPUs (AMD EPYC)."]}}